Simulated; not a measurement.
{"formula": "Ag2GeTe3", "space_group": "Cmc2_1", "property": "surface energy and band edges", "of": {"face": "(1 1 0)", "termination": "GeTe2, with Ag at 0.12 Å beneath it as cut"}, "method": {"name": "r²SCAN+rVV10 on a slab, with HSE06 for the band edges that are marked so", "program": "dft", "known_error": "In our tests on ten faces, ionisation energies were on average 0.4 eV off in HSE06 and 0.8 in r²SCAN, and up to 1.1 and 1.7 too low (MgO), and seven faces' affinities 0.3 and 0.4 eV off on average, and up to 0.9 and 1.2; the surface energy is untested."}, "notes": ["The cut breaks 3.6 Ag–Te (2.78 Å) and 3.6 Ge–Te (2.65 Å) bonds per nm², for the two new faces together.", "The slab is bare and stoichiometric. A learned potential (PET-OMat) chose its cut and starting positions, from which r²SCAN+rVV10 relaxed it, with its middle held. A reconstruction may have been missed.", "The remaining notes are on the crystal's structure and ground state.", "The ground state's two gaps alone don't show whether spin–orbit coupling has inverted the bands.", "r²SCAN+rVV10 puts Cu's and Ag's filled d levels too high, so such a compound's gap is typically 0.6 to 1.1 eV too narrow, and can close.", "With spin–orbit coupling a gap in r²SCAN+rVV10 is usually too narrow, unless the bands are inverted, so it needn't be nearer the real one than the gap without."], "caution": "Some of these results are doubtful; see the notes after them.", "values": {"surface_energy_J_per_m2": 0.33, "ionisation_energy_eV": 5.08, "electron_affinity_eV": 4.77, "ionisation_energy_hse06_eV": 5.32, "electron_affinity_hse06_eV": 4.62, "gap_at_face_eV": 0.31, "tensile_surface_stress_averaged_over_directions_N_per_m": 0.3, "outer_atoms_move_out_from_slab_middle_A": {"Ge": -0.62, "Te": {"least": 0.04, "greatest": 0.3}}}, "structure": {"cell": {"a": 13.237, "b": 7.665, "c": 7.277}, "sites": [["Ag", "8b", 0.1619, 0.1603, 0], ["Ge", "4a", 0, 0.3379, 0.4751], ["Te", "4a", 0, 0.3388, 0.8473], ["Te", "8b", 0.1621, 0.1807, 0.3775]], "relaxed_in": "r²SCAN+rVV10", "starting_structure": "a calculated one from the Alexandria database", "slab": {"atoms": 36, "thickness_A": 19.9, "surface_cell": {"a": 7.28, "b": 7.65, "gamma": 90.0}}}, "ground_state": {"method": "r²SCAN+rVV10", "program": "dft", "energy_above_hull_meV_per_atom": 19, "magnetic_order": "none"}, "notes_on_the_results": {"notes": ["Relaxing forms new Ag–Ag bonds of 3.05 Å.", "It moves Ag atoms by up to 1.1 Å, so the values are of a face that has rearranged, and may no longer end as it was cut.", "The values leave out spin–orbit coupling, which takes the crystal's gap from 0.31 to 0.12 eV, and can move both band edges. If it inverts the bands, the real face may have states that cross the gap.", "The remaining notes are on the crystal's structure and ground state.", "Another structure of this formula, one from our own calculations in space group Cc, lies 6 meV per atom below the crystal."]}, "run_times": {"this_property": ["The learned potential PET-OMat, first guess at the structure, which DFT may not use (12 atoms): 8 s on 4 vCPUs (AMD EPYC).", "The learned potential PET-OMat, screening and relaxations of candidate slabs, 3 runs (at most 128 atoms): from 91 s (1 face) to 6.7 min (12 faces) on 16 vCPUs (AMD EPYC), summing to 9.8 min.", "r²SCAN+rVV10 relaxation in a fixed cell, 8 runs (cell with vacuum): from 33 s (24 atoms, 12 k-points, 6 steps) to 8.8 min (48 atoms, 15 k-points, 17 steps) on 16 vCPUs (AMD EPYC), summing to 22 min.", "r²SCAN+rVV10 single point, 15 runs: from 14 s (24 atoms, 9 k-points, cell with vacuum) to 6.9 min (72 atoms, 40 k-points, cell with vacuum) on 16 vCPUs (AMD EPYC), summing to 25 min.", "r²SCAN+rVV10 single point, 4 runs: from 32 s (24 atoms, 9 k-points, cell with vacuum) to 51 s (12 atoms, 96 k-points) on 4 vCPUs (AMD EPYC), summing to 2.5 min.", "r²SCAN+rVV10 single point with band energies, 2 runs (36 atoms, 16 k-points, bands at 16 k-points, cell with vacuum): 58 to 70 s each on 16 vCPUs (AMD EPYC).", "r²SCAN+rVV10 single point with band energies, 2 runs (12 atoms, bands at 1 k-point): 19 s (48 k-points) and 21 s (64 k-points) on 4 vCPUs (AMD EPYC).", "HSE06 single point with band energies (12 atoms, 48 k-points, bands at 4 k-points): 86 s on 16 vCPUs (AMD EPYC).", "HSE06 single point (12 atoms, 48 k-points): 3.3 min on 16 vCPUs (AMD EPYC).", "HSE06 single point, 2 runs (24 atoms, 9 k-points, cell with vacuum): 83 s to 1.7 min each on 16 vCPUs (AMD EPYC).", "Together these used 18 vCPU-hours.", "These runs were for 5 cuts of its faces together."]}}